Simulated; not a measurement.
{"formula": "Ag2Hg7P8I6", "space_group": "C2/m", "property": "relaxed structure and formation energy", "method": {"name": "r²SCAN+rVV10", "program": "dft"}, "notes": ["A learned potential took the relaxation's first steps, and DFT finished it. No distortion of lower symmetry was looked for, except any that an order of spins or orbitals brings, so the crystal may be unstable against one.", "The values with spin–orbit coupling rest on a further run, with no atom moved. All the others leave it out.", "The hull is built from a list of measured and predicted phases of these elements, in the same method. Most of those were relaxed by a learned potential and then loosely by DFT, which in a few left the potential's cell as it was.", "In our tests the cohesive energies of 22 transition metals missed by 0.4 eV per atom on average, and a compound carries its elements' errors in proportion.", "A label such as Hg1 counts that element's sites, in the structure's order.", "Our list of phases has no other structure of this formula, so none was compared.", "r²SCAN+rVV10 puts Cu's and Ag's filled d levels too high, so such a compound's gap is typically 0.6 to 1.1 eV too narrow, and can close."], "values": {"formation_energy_eV_per_atom": -0.216, "energy_above_hull_meV_per_atom": 0, "cohesive_energy_eV_per_atom": 2.33, "band_gap_eV": 0.94, "gap_is_direct": false, "least_direct_gap_eV": 1.0, "density_g_per_cm3": 7.31, "volume_Å3_per_atom": 25.95, "magnetic_order": "none", "formation_energy_with_spin_orbit_eV_per_atom": -0.22, "band_gap_with_spin_orbit_eV": 0.94, "least_direct_gap_with_spin_orbit_eV": 0.97, "dimensions_of_bonding": 3, "is_polar": false, "nearest_neighbours_Å": {"P–P": 2.16, "Hg–P": 2.44, "Ag–P": 2.67, "Ag–I": 2.98}, "neighbours": {"Ag": "2 P at 2.67 Å (180° apart) and 4 I (2 at 2.98 and 2 at 3.07 Å) [AgP₂I₄ octahedron]", "Hg1": "2 P at 2.63 Å (180° apart) and 4 I at 3.13 Å [HgP₂I₄ octahedron]", "Hg2 and Hg3": "2 P at 2.44 to 2.45 Å (164° apart) and 3 I at 3.23 to 3.52 Å [more P from 3.50 Å]", "P1": "2 P at 2.22 Å (104° apart) and 2 Hg at 2.45 and 2.63 Å", "P2": "1 P at 2.16 Å and 3 Hg at 2.44 Å", "P3": "2 P at 2.22 and 2.23 Å, 1 Hg at 2.45 Å and 1 Ag at 2.67 Å", "I1": "2 Ag at 3.07 Å and 3 Hg (1 at 3.23 and 2 at 3.50 Å)", "I2": "1 Ag at 2.98 Å and 4 Hg at 3.13 to 3.52 Å"}, "shortest_distances_of_other_pairs_Å": {"Ag–Hg": 3.88, "Hg–Hg": 3.95}, "lowest_mixture_of_other_formulas": [{"formula": "Hg9P5I6", "space_group": "P2_1/c", "share_of_atoms": 0.594, "formation_energy_eV_per_atom": -0.22, "structure_is_from": "the Materials Project"}, {"formula": "Ag6HgP20I2", "space_group": "P2_1", "share_of_atoms": 0.279, "formation_energy_eV_per_atom": -0.08, "structure_is_from": "the Materials Project"}, {"formula": "Hg4PI5", "space_group": "Cmce", "share_of_atoms": 0.068, "formation_energy_eV_per_atom": -0.293, "structure_is_by_analogy": true}, {"formula": "AgI", "space_group": "P6_3mc", "share_of_atoms": 0.059, "formation_energy_eV_per_atom": -0.269, "structure_is_from": "the Materials Project"}], "energy_above_that_mixture_meV_per_atom": -28}, "measured": ["Measured at 173 K: a = 13.146 Å, b = 11.037 Å, c = 8.336 Å and β = 102.21° (Oleneva et al., Inorganic Chemistry, 2005; COD 4310256). The relaxed volume is 1.0% larger. In the measured cell, the relaxed fractional coordinates put every atom within 0.03 Å of its measured place.", "Measured: volume 25.70 Å³/atom (173 K, diffraction)."], "structure": {"cell": {"a": 13.153, "b": 11.06, "c": 8.396, "beta": 102.2}, "sites": [["Ag", "4e", 0.25, 0.25, 0], ["Hg", "2c", 0, 0, 0.5], ["Hg", "4i", 0.2713, 0, 0.3702], ["Hg", "8j", 0.0486, 0.3183, 0.2652], ["P", "4i", 0.0852, 0, 0.2433], ["P", "4i", 0.4377, 0, 0.566], ["P", "8j", 0.0795, 0.1581, 0.0792], ["I", "4i", 0.3538, 0, 0.0342], ["I", "8j", 0.162, 0.1978, 0.6491]], "relaxed_in": "r²SCAN+rVV10", "before_relaxation": {"source": "a measured one from the Crystallography Open Database", "space_group": "C2/m", "cell": {"a": 13.146, "b": 11.037, "c": 8.336, "beta": 102.21}, "sites": [["Ag", "4e", 0.25, 0.25, 0], ["Hg", "2c", 0, 0, 0.5], ["Hg", "4i", 0.272, 0, 0.3688], ["Hg", "8j", 0.0476, 0.3181, 0.2656], ["P", "4i", 0.0856, 0, 0.2459], ["P", "4i", 0.4374, 0, 0.5663], ["P", "8j", 0.0788, 0.1582, 0.0803], ["I", "4i", 0.3545, 0, 0.0349], ["I", "8j", 0.1608, 0.1983, 0.6465]]}}, "notes_on_the_results": {"notes": ["Through its 2 P and 4 I, Ag shares edges with 4 Hg, and corners with 2 Ag (Ag–I–Ag 128°) and 8 Hg. Through its 2 P and 4 I, Hg1 shares edges with 4 Hg, and corners with 4 Ag and 6 Hg (Hg–P/I–Hg 102 to 144°). Through its 2 P and 3 I, Hg2 shares edges with 2 Ag and 4 Hg, and corners with 3 Hg (Hg–P/I–Hg 102 to 144°). Through its 2 P and 3 I, Hg3 shares edges with 1 Ag and 5 Hg, and corners with 3 Ag.", "The formation energy is relative to fcc Ag, solid Hg, black P (measured enthalpies usually start from red P or else from white P, which lies higher) and solid I₂.", "The relaxed crystal is itself among the listed phases, one from the Materials Project, and the Materials Project or the COD lists a sample in its space group.", "No moments survive from a start with parallel spins.", "The band gap is indirect, from a point near k = (0.03, 0.54, −0.5) to a point near k = (0.77, 0, −0.4). At their nearest, the two edges' k-points lie 0.28 Å⁻¹ apart. The least direct gap lies at the zone-boundary point k = (1, 0, −0.5). Here k is in the reciprocal axes of the conventional cell."], "on_the_method": {"known_error": "On compounds with a large volume per atom in our tests, it missed measured formation enthalpies by 0.06 eV per atom and volumes by 1.7% on average. Its competing phases and elements may have used any of our builds. Put on one zero, their energies agreed within 0.13 meV per atom in nine of ten, but about one magnetic run in fifty ended in another state."}}, "run_times": {"relaxation_and_ground_state": ["r²SCAN+rVV10 single point, 2 runs (23 atoms): 12 s (18 k-points, spin-polarised) and 19 s (75 k-points) on 16 vCPUs (AMD EPYC).", "r²SCAN+rVV10 single point (23 atoms, 24 k-points): 20 s on 4 vCPUs (AMD EPYC).", "r²SCAN+rVV10 relaxation (23 atoms, 18 k-points, 6 steps): 17 s on 16 vCPUs (AMD EPYC).", "r²SCAN+rVV10 single point with band energies, 4 runs (23 atoms, 48 k-points): from 16 s (bands at 31 k-points) to 26 s (bands at 45 k-points) on 16 vCPUs (AMD EPYC), summing to 81 s.", "r²SCAN+rVV10+SOC single point with band energies (23 atoms, 24 k-points, bands at 11 k-points): 30 s on 16 vCPUs (AMD EPYC).", "Together these used 44 vCPU-minutes."]}}